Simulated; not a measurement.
{"formula": "ScPd6Zn5", "space_group": "Cmmm", "property": "orbital make-up of the electronic states", "method": {"name": "r²SCAN, with Löwdin's projections of the states", "program": "our DFT code", "known_error": "In our tests on 61 crystals, our DFT code and VASP agreed within 0.05 eV on a centre and 1 point on a share nine times in ten, but another choice of orbitals often changes a share by 10 to 60% of itself, and typically moves a centre by 0.1 eV, or by 0.3 for an early metal's d and 0.7 for a metal's p."}, "notes": ["Our DFT code projects the states on free atoms' orbitals, made orthogonal by Löwdin's method, and our own script averages over energy, so counts and shares are approximate.", "A shell's centre is the mean energy of the middle 80% of its filled states, over all its element's atoms, and its marks are the means around their 10% and 90% points. Its count includes its share of the bonds, so a formally empty shell has one too.", "In our tests against measurement (in arXiv:1505.05245 and arXiv:2007.11150), r²SCAN put the d states of Zn and Cd 1.6 to 3.2 eV too high.", "Energies are from the Fermi level, and states are counted down to −12 eV, or −17 for Sc 3d and Zn 3d. A shell may have gaps between its marks, so its centre is a mean and needn't be a level. Weight in a distant band can pull a mark far out, and the centre too.", "Densities of states are of both spins, and are converged to about 5%, except beside narrow peaks and in dips. Those at the Fermi level are averaged over about 0.1 eV, so beside a steep edge they take in its tail.", "The d shell of Sc is wide enough to take in part of the neighbours' states, so its weight in the filled states and at the Fermi level can be too high."], "caution": "Some of these results are doubtful; see the notes after them.", "structure": {"cell": {"a": 4.081, "b": 12.284, "c": 6.936}, "sites": [["Sc", "2a", 0, 0, 0], ["Pd", "4l", 0, 0.5, 0.2569], ["Pd", "8n", 0, 0.1687, 0.2573], ["Zn", "2d", 0, 0, 0.5], ["Zn", "4i", 0, 0.3287, 0], ["Zn", "4j", 0, 0.3359, 0.5]], "relaxed_in": "r²SCAN", "starting_structure": "a calculated one from the Alexandria database"}, "values": {"filled_shells": {"Sc 3d": {"electrons_per_atom": 1.9, "centre_eV": -3.03, "lower_mark_eV": -5.8, "upper_mark_eV": -0.4}, "Pd 4d": {"electrons_per_atom": 9.5, "centre_eV": -3.48, "lower_mark_eV": -5.4, "upper_mark_eV": -2.2}, "Zn 3d": {"electrons_per_atom": 10.0, "centre_eV": -7.53, "lower_mark_eV": -7.8, "upper_mark_eV": -6.8}}, "states_at_the_fermi_level_per_eV_per_atom": 0.28, "mean_states_per_eV_per_atom_in_ranges_from_the_fermi_level": {"−1.5 to 0 eV": 0.27, "−0.3 to 0 eV": 0.27, "0 to 0.3 eV": 0.28, "0 to 1.5 eV": 0.38}, "shares_at_the_fermi_level_percent": {"Pd 4d": 20, "Sc 3d": 17, "Zn 3d": 1, "the rest": 61}, "states_at_the_fermi_level_per_eV_per_atom_of_its_element": {"Sc 3d": 0.59, "Pd 4d": 0.11, "Zn 3d": 0.007}}, "ground_state": {"method": "r²SCAN", "program": "our DFT code", "energy_above_hull_meV_per_atom": 6, "magnetic_order": "none"}, "notes_on_the_results": {"notes": ["Within 1.5 eV of the Fermi level the density of states, per eV and atom and averaged over about 0.1 eV, is highest (0.49) at +0.50 eV. Within 1.5 eV of the Fermi level it is lowest (0.21) at −0.55 eV.", "The rest of the states lies in shells that aren't named, such as most elements' outer s, or in no orbital, as between the atoms. At the Fermi level it is so large that the named shells are a poor description. Most metals' empty p shells aren't projected on, so their neighbours' counts and shares take in part of that weight."]}, "run_times": {"this_property": ["Our DFT code, r²SCAN single point with density of states (12 atoms, 405 k-points, 2,890-point k-mesh for the density of states): 46 s on 16 vCPUs (AMD EPYC)."]}}